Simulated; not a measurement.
{"formula": "MgPd3Au4", "space_group": "C222", "property": "electric field gradients and quadrupole couplings", "method": {"name": "r²SCAN", "program": "our DFT code", "known_error": "These runs use's own PAW data, which differ from the ground state's."}, "notes": ["The gradients are for atoms at rest. Vzz is the tensor's principal value of largest size. A coupling is the size of eQVzz/h, for the isotope's tabulated quadrupole moment Q (Stone, IAEA, INDC(NDS)-0833, 2021). A site's number counts its element's sites in the structure's order.", "Spin–orbit coupling is left out, which can move the gradients at and beside Au. In our tests it moved some heavy elements' by next to nothing, and Bi's in Bi₂Se₃ by over half."], "caution": "Some of these results are doubtful; see the notes after them.", "structure": {"cell": {"a": 5.707, "b": 7.987, "c": 5.732}, "sites": [["Mg", "2a", 0, 0, 0], ["Pd", "2b", 0, 0.5, 0], ["Pd", "4k", 0.25, 0.25, 0.2482], ["Au", "2c", 0.5, 0, 0.5], ["Au", "2d", 0, 0, 0.5], ["Au", "4k", 0.25, 0.25, 0.7591]], "relaxed_in": "r²SCAN", "starting_structure": "a calculated one from the Alexandria database"}, "values": {"sites": {"Mg": {"Vzz_1e21_V_per_m2": -0.4, "asymmetry": 0.9, "isotope": "25Mg", "quadrupole_coupling_size_MHz": 1.94, "highest_NQR_line_MHz": 0.521}, "Pd1": {"Vzz_1e21_V_per_m2": 4.43, "asymmetry": 0.45, "isotope": "105Pd", "quadrupole_coupling_size_MHz": 70.8, "highest_NQR_line_MHz": 20.5}, "Pd2": {"Vzz_1e21_V_per_m2": 2.53, "asymmetry": 0.49, "isotope": "105Pd", "quadrupole_coupling_size_MHz": 40.4, "highest_NQR_line_MHz": 11.6}, "Au1": {"Vzz_1e21_V_per_m2": 2.78, "asymmetry": 0.49, "Vzz_axis": "along b", "isotope": "197Au", "quadrupole_coupling_size_MHz": 36.8, "highest_NQR_line_MHz": 19.1}, "Au2": {"Vzz_1e21_V_per_m2": 11.4, "asymmetry": 0.19, "Vzz_axis": "along c (towards a neighbouring Mg)", "isotope": "197Au", "quadrupole_coupling_size_MHz": 151, "highest_NQR_line_MHz": 76.2}, "Au3": {"Vzz_1e21_V_per_m2": 9.82, "asymmetry": 0.28, "Vzz_axis": "at 90° to its shortest bond (to Pd)", "isotope": "197Au", "quadrupole_coupling_size_MHz": 130, "highest_NQR_line_MHz": 65.8}}}, "ground_state": {"method": "r²SCAN", "program": "our DFT code", "energy_above_hull_meV_per_atom": 17, "magnetic_order": "none"}, "notes_on_the_results": {"notes": ["By Löwdin's projections in our DFT code, Au1's d orbitals hold 9.73 electrons, and dxy + dx²−y² − (dxz + dyz)/2 − dz² is 0.00, with z along the axis of Vzz; Au2's d orbitals hold 9.79 electrons, and dxy + dx²−y² − (dxz + dyz)/2 − dz² is 0.00, with z along the axis of Vzz; Au3's d orbitals hold 9.77 electrons, and dxy + dx²−y² − (dxz + dyz)/2 − dz² is 0.00, with z along the axis of Vzz. These counts move charge from anions to cations, so they compare only between sites with like neighbours, and to about 0.03 electron. A positive imbalance makes Vzz more positive, but uneven p orbitals, which aren't counted, often outweigh it.", "The gradient at Pd1 and Pd2 is what is left of large parts that cancel. In our repeats of gradients over 0.3 × 10²¹ V/m² that passed our other checks, our DFT code's and VASP's sizes differed by over a quarter at 3 of 36 sites of Pd.", "The gradient at Au1, Au2 and Au3 is less sure than the known error says. Those of linear gold(I) were 11 to 38% too small, and those of square-planar gold(III) up to 1.9 mm/s off, most of all where the measured one is near zero.", "At Mg, Pd1 and Pd2, a coarser mesh of k-points may change the gradient by up to a quarter, or by 0.04 × 10²¹ V/m² where it is small.", "Where the asymmetry is near 1, Vzz's sign and axis say little."]}, "run_times": {"this_property": ["Our DFT code, r²SCAN single point with electric field gradients (8 atoms, 3,150 k-points): 4.5 min on 4 vCPUs (Intel Xeon).", "Our DFT code, r²SCAN single point with electric field gradients on a coarser k-mesh as a check (8 atoms, 1,452 k-points): 70 s on 4 vCPUs (Intel Xeon).", "Our DFT code, r²SCAN single point (8 atoms, 700 k-points): 77 s on 4 vCPUs (AMD EPYC).", "Together these used 28 vCPU-minutes."]}}